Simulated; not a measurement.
{"fragment": "SiH3N(CH3)2", "formula": "SiC2H9N", "covered_by": "Cl*, 14 in the cell, or 10.3 a nm²", "face": "C54-TiSi₂(111)", "about": "Part of a network of reactions for the thermal atomic layer deposition of TiSi2 on itself. The slab was cut from the crystal at rev-vdW-DF2's lattice (a = 4.805, b = 8.267, c = 8.541 Å), and is 6.9 Å thick, with its lowest 42% of atoms held and Si outermost. In rev-vdW-DF2 it had the lowest surface energy of 26 endings of 9 low-index faces that aren't polar, each in its smallest cell, at chemical potentials midway between those of the film's equilibria with its two neighbouring solids. In rev-vdW-DF2's tests of this slab with Cl, CO and an adatom, a finer k-mesh than the energies' moved an energy of adsorption by up to 0.01 eV (1.1%), a wider cell (where the site was the same) by 0.006 eV (0.5%), and more held layers by 0.04 eV (3.5%), where the percentages are of those energies' mean size. The film is taken to be this form of the crystal, though it may grow in another, or be amorphous.", "method": "Plane-wave PAW DFT in our DFT code. rev-vdW-DF2 made the structures and vibrations, from starts that learned potentials proposed, and r²SCAN+rVV10, optB88-vdW and RPBE are single points on those structures. optB88-vdW is close kin to rev-vdW-DF2, so their agreement shows little. RPBE has no dispersion, so it binds large fragments too weakly, to the slab and to each other. A star marks what is adsorbed. Energies are electronic, with no zero-point energy unless they say so. PET-MAD ran with D3 dispersion. The slab is Ti24Si48, with its lowest 30 atoms held, in a cell of 1.36 nm² by 27.5 Å, with a dipole correction. Its k-mesh is 2×2 shifted for structures and 3×3 for energies, which are extrapolated from a Gaussian smearing of 0.2 eV. Each energy had a search for lower electronic states. rev-vdW-DF2's also tested for a magnet, and the other methods have spin only where it found one. In a bond or a structure the slab's atoms are marked (s) and the layer's (l), and z is from the slab's highest atom under the layer alone. Atoms count as bonded within 1.22 times the sum of their covalent radii plus 0.1 Å, and hollows of different stacking aren't told apart. Wavenumbers are with the slab held still, so by the reduced mass the stretch of a bond to one of its atoms is too low, by up to about half where that atom is much the lighter. The layer is held still too, so the stretch of a heavy atom's bond to one of its light atoms can be several times too low. The layer's copies are spectators, and whatever the equation names is added to them. Every structure has that same count, which stay whole on the slab but are arranged anew, and its energy is taken against the layer alone, as its own search arranged it, which needn't be the lowest way. What is added can squeeze the spectators into the rest of a small cell, which can cost more than on a wide face at this coverage. Only a metal atom that is added, bare or in a complex, may bond to spectators, and not if one of its ligands is their like. Any other bond to one counts as another species, and so as another step. Whether such a layer would form, or last at a process's temperature, isn't tested here.", "the_layer_alone_in_rev-vdW-DF2": {"copies_by_their_bonds": {"Cl to 1 Si and 1 Ti": 6, "Cl to 1 Si": 6, "Cl to 1 Si and 2 Ti": 2}, "it_rebuilds_the_face": "It moves atoms of the slab by up to about 1.6 Å."}, "known_errors": ["Against 9 binding energies of H, O and small molecules on Ru, Rh and Ir, derived from measurements, the mean absolute error was 0.33 eV (29% of the mean size) in rev-vdW-DF2, 0.49 (43%) in r²SCAN+rVV10, 0.33 (29%) in optB88-vdW and 0.29 (25%) in RPBE. In rev-vdW-DF2, all of them were too strong. RPBE's error is mostly that of NH₃ and two alkanes, which it binds too weakly or not at all. In rev-vdW-DF2, 7 differences between them of over 0.2 eV (0.61 on average) were 25% off, and 100% had the right sign. So rev-vdW-DF2 missed our pass mark (0.2 eV and 25%, with differences under 50% off and 85% right in sign). Trends between faces are barely tested. No measured case had a halogen, a precursor or a large ligand, or was on Mo or a compound.", "That check is of clean faces. Among spectators only two values were checked, water's binding among O on Ru and CO's barrier to burning among O on Rh (with 0.44 of a layer, against the measured 0.5), and the mean absolute error was 0.18 eV (20% of the mean size) in rev-vdW-DF2, 0.33 (37%) in r²SCAN+rVV10, 0.18 (21%) in optB88-vdW and 0.27 (30%) in RPBE. These are too few for a pass.", "A lower arrangement may exist. A fragment that is no step's reactant has seldom had such a start.", "Of 161 random states and tops on covered faces, a search twice as long from another seed found one lower by over 0.1 eV for 29 (18%), by 1.12 eV at most, and only a higher one for 25. It found one for 1 of the 2 that had none.", "In 14 random cases with no spin in the narrower cells, VASP's r²SCAN+rVV10 gave the saddles' heights over their two ends within 0.008 eV of this program's on average (1.0% of their mean size), and 0.04 eV at worst."], "search": "The learned potential PET-MAD relaxed 112 starts, and then 144 changes to the lowest. The starts brought the free molecule down onto the layer or into a hole in it, or took its poses from the clean face, so a lower form may lie behind a barrier. Some were set aside, as one of the slab's atoms left its site (38 starts); it bonded to a spectator (9 starts); it broke up (5 starts). Another learned potential relaxed the lowest again. DFT relaxed 4 of the proposed structures.", "reaction": "SiH3N(CH3)2(g) → SiH3N(CH3)2*", "its_energy_eV": {"covered": {"rev-vdW-DF2": -0.5, "r²SCAN+rVV10": -0.4, "optB88-vdW": -0.62, "RPBE": 0.51, "range": "1.13 eV, 223% of their mean size (0.22 eV without RPBE)", "signs": "differ, but only by RPBE's"}, "clean": {"rev-vdW-DF2": -1.03, "r²SCAN+rVV10": -1.1, "optB88-vdW": -0.96, "RPBE": -0.02}}, "rise_from_the_clean_face_eV": {"rev-vdW-DF2": 0.53, "r²SCAN+rVV10": 0.71, "optB88-vdW": 0.34, "RPBE": 0.53, "range": "0.37 eV, 70% of their mean size (0.37 eV without RPBE)", "signs": "agree"}, "in_rev-vdW-DF2": {"bonded": "no bond to the slab", "bonded_on_the_clean_face": "N to 1 Si; Si to 1 Si and 1 Ti; H to 1 Ti", "bonds_to_the_slab_Å": "none, and the nearest contact is 1.97 Å", "own_bonds_Å": {"C1–N5": 1.46, "N5–C6": 1.46, "N5–Si10": 1.71, "Si10–H11": 1.58, "Si10–H12": 1.49, "Si10–H13": 1.49}, "bader_charge_e": 0.15, "bader_charges_e": {"C1": 0.35, "N5": -1.45, "C6": 0.35, "Si10": 2.71}, "work_function_eV": {"the_layer_alone": 5.44, "with_it": 4.85}, "wavenumbers_cm-1": "32 50 81 88 105 117 189 220 276 288 333 360 664 677 700 822 892 895 996 1054 1080 1127 1169 1282 1401 1423 1424 1432 1450 1473 1575 2179 2207 2897 2904 2942 2949 3008 3023", "to_the_nearest_spectators_Å": ["H4–Cl(l) 2.77", "Si10–Cl(l) 3.61", "H13–Cl(l) 3.64"], "structure_Å": "C1 0.00 0.00 4.75; H2 0.18 -0.21 5.82; H3 0.04 1.09 4.60; H4 -1.02 -0.34 4.51; N5 1.00 -0.67 3.94; C6 1.00 -2.12 4.06; H7 0.06 -2.56 3.70; H8 1.13 -2.41 5.12; H9 1.83 -2.56 3.48; Si10 1.93 0.14 2.76; H11 1.34 0.17 1.29; H12 2.05 1.57 3.12; H13 3.23 -0.57 2.58; Cl(l) -1.78 -0.84 1.89; Cl(l) 4.78 1.99 1.55; Cl(l) 6.73 -1.26 1.90"}, "notes": ["SiH3N(CH3)2* is bound differently on the clean face (N to 1 Si; Si to 1 Si and 1 Ti; H to 1 Ti), so the two faces' values are of unlike states."], "doubts": ["Some of these results are doubtful; see the notes after them."], "notes_on_the_results": {"doubts": ["SiH3N(CH3)2*, with the layer, moves an atom of the slab by about 1.95 Å, so it doesn't simply lie on the face as that was cut.", "On PET-MAD 14 of 112 starts of SiH3N(CH3)2* broke up, so it may split where it reaches the slab, as most of those starts put it in a ready hole in the layer. Its state is only the lowest that stayed whole.", "In rev-vdW-DF2 1 of 5 starts of SiH3N(CH3)2* on the clean face didn't stay as they were. The lowest of those became SiH2N(CH3)2* + H*, 0.27 eV above the given state, which may be short-lived."]}, "run_times": ["a search for a fragment's layers with the learned potential PET-MAD (96 atoms): 2,036 s on 16 vCPUs (AMD EPYC).", "anneals by molecular dynamics, and relaxations with a learned potential, and not DFT (86 atoms): 77 s on one shared H100.", "relaxations with a learned potential, and not DFT, 2 runs (86 to 99 atoms): 2 s each on one shared H100.", "rev-vdW-DF2 relaxation of a slab in our DFT code, 9 runs (86 to 99 atoms): 74 to 875 s each on 16 vCPUs (AMD EPYC, Intel Xeon).", "rev-vdW-DF2 single point on a slab in our DFT code, with a search for lower electronic states, 6 runs (86 to 99 atoms): 29 to 631 s each on 16 vCPUs (AMD EPYC, Intel Xeon).", "a search for a fragment's poses with the learned potential PET-MAD (85 atoms): 1,448 s on 16 vCPUs (AMD EPYC).", "a search for a fragment's poses among spectators with the learned potential PET-MAD (99 atoms): 2,258 s on 16 vCPUs (Intel Xeon).", "r²SCAN+rVV10 single point on a slab in our DFT code, with a search for lower electronic states, 3 runs (86 to 99 atoms): 122 to 403 s each on 16 vCPUs (AMD EPYC, Intel Xeon).", "optB88-vdW single point on a slab in our DFT code, with a search for lower electronic states, 3 runs (86 to 99 atoms): 48 to 76 s each on 16 vCPUs (AMD EPYC, Intel Xeon).", "RPBE single point on a slab in our DFT code, with a search for lower electronic states, 3 runs (86 to 99 atoms): 45 to 109 s each on 16 vCPUs (AMD EPYC, Intel Xeon).", "rev-vdW-DF2 force constants of an adsorbate by finite differences in our DFT code, 3 runs (99 atoms): 365 to 1,255 s each on 16 vCPUs (AMD EPYC, Intel Xeon)."]}